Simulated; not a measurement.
{"material": "amorphous Ta₀.₇In₀.₃O₂.₂ on 4H-SiC", "family": "amorphous insulators on GaN and silicon carbide", "design": {"channel": "4H-SiC", "host": "Ta", "guest": "In", "share": 0.3, "nitrogen": 0}, "what": "one periodic stack of amorphous Ta₀.₇In₀.₃O₂.₂ and 4H-SiC(0001), with two interfaces", "formula": "In9Ta21C120H24O78Si120", "method": "Quenched from the melt with the learned potential PET-MAD, and partly relaxed in r²SCAN with the channel's inner planes held. The barriers use this stack's line-up, HSE06 edges for the channel, and dielectric-dependent PBE0 edges for the vibrating glass. The channel is two mirrored halves, whose backs are capped with hydrogen and face each other across a gap.", "check_against_measurements": {"summary": "Barriers for holes were compared with 18 photoemission values from three groups, mostly of simple oxides on GaN. A change of insulator within one group's values was 0.63 eV off, against 1.03 eV for predicting no change, but among the metal oxides alone it was hardly better than predicting no change. Barriers for electrons failed the same check (1.6 eV off, no better than no change), and oxynitrides, the interface's own dipole and the other properties are unchecked.", "properties": {"barrier for holes": {"bar": "missed, with an error in a change of 0.63 eV, where 0.5 was allowed and predicting no change gives 1.03", "least_change_taken_as_resolved": "0.65 eV"}}, "failed": {"barrier for electrons": "an error in a change of 1.63 eV, against a bar of 0.50 and 1.60 for predicting no change"}}, "known_limit": "Against 12 measured cases on GaN and SiC, ten of this method's conduction edges were within about 0.8 eV, as often high as low. MgO's was about 3 eV too low, and that of an oxide of Al and Ti 1.5 eV too high. So a change in the barrier for electrons between insulators was no better than predicting none.", "caveats": ["By our own rule, a cell is partly crystallised if its cations' strongest Bragg peak is over half a perfect crystal's. Glassy ones have 0.15 to 0.4 of it, and some lie between.", "The hybrid's gaps of these glasses can miss those of real films by about 2 eV either way. Silica's is 9.9 eV against a measured 8.9 (Afanas'ev and Stesmans, 2000), and MgO's barriers on GaN are 2.3 eV for holes and 0.1 for electrons, against a measured 1.2 and 2.8 (Supardan and colleagues, 2019)."], "quench_ps": 13.8, "partly_crystallised": false, "strongest_bragg_peak_of_the_cations": 0.279, "barriers_ev": {"electrons": 0.266, "holes": 2.009}, "r2scan_gap_at_one_k_point_ev": 2.327, "largest_force_left_ev_angstrom": 0.253, "structure_from_learned_potential": {"lattice_angstrom": [[9.228, 5.328, 0.0], [-9.228, 5.328, 0.0], [0.0, 0.0, 44.039]], "sites_fractional": [["Si", 0.0022, 0.5005, 0.6225], ["Si", 0.1691, 0.8383, 0.6229], ["Si", 0.0053, 0.0085, 0.622], ["Si", 0.1689, 0.3348, 0.6212], ["Si", 0.3301, 0.6644, 0.6239], ["Si", 0.3352, 0.1702, 0.6216], ["Si", 0.4999, 0.5007, 0.6217], ["Si", 0.6701, 0.8404, 0.6251], ["Si", 0.497, 0.0035, 0.6246], ["Si", 0.6642, 0.3379, 0.6233], ["Si", 0.8329, 0.6692, 0.6227], ["Si", 0.8334, 0.1687, 0.6195], ["C", 0.1669, 0.6693, 0.6087], ["C", 0.3341, 0.0028, 0.6078], ["C", 0.1702, 0.1707, 0.6069], ["C", 0.3341, 0.5026, 0.6078], ["C", 0.5, 0.8355, 0.611], ["C", 0.5003, 0.3356, 0.6071], ["C", 0.667, 0.6718, 0.6092], ["C", 0.834, 0.0007, 0.6077], ["C", 0.6641, 0.1691, 0.6088], ["C", 0.8348, 0.5021, 0.6089], ["C", 0.0008, 0.8368, 0.609], ["C", 0.002, 0.3357, 0.6073], ["Si", 0.1668, 0.6673, 0.5656], ["Si", 0.3337, 0.0004, 0.5653], ["Si", 0.1674, 0.1673, 0.5647], ["Si", 0.3335, 0.5006, 0.5652], ["Si", 0.5, 0.8337, 0.5665], ["Si", 0.5, 0.3334, 0.5649], ["Si", 0.6667, 0.6682, 0.5657], ["Si", 0.833, 0.9991, 0.5651], ["Si", 0.6652, 0.1669, 0.5656], ["Si", 0.8335, 0.5002, 0.5656], ["Si", 0.0002, 0.8339, 0.5656], ["Si", 0.0005, 0.334, 0.5648], ["C", 0.1667, 0.5, 0.5509], ["C", 0.3333, 0.8333, 0.5509], ["C", 0.1667, 1.0, 0.5509], ["C", 0.3333, 0.3333, 0.5509], ["C", 0.5, 0.6667, 0.5509], ["C", 0.5, 0.1667, 0.5509], ["C", 0.6667, 0.5, 0.5509], ["C", 0.8333, 0.8333, 0.5509], ["C", 0.6667, 1.0, 0.5509], ["C", 0.8333, 0.3333, 0.5509], ["C", 0.0, 0.6667, 0.5509], ["C", 0.0, 0.1667, 0.5509], ["Si", 0.1667, 0.5, 0.5079], ["Si", 0.3333, 0.8333, 0.5079], ["Si", 0.1667, 1.0, 0.5079], ["Si", 0.3333, 0.3333, 0.5079], ["Si", 0.5, 0.6667, 0.5079], ["Si", 0.5, 0.1667, 0.5079], ["Si", 0.6667, 0.5, 0.5079], ["Si", 0.8333, 0.8333, 0.5079], ["Si", 0.6667, 1.0, 0.5079], ["Si", 0.8333, 0.3333, 0.5079], ["Si", 0.0, 0.6667, 0.5079], ["Si", 0.0, 0.1667, 0.5079], ["C", 0.1667, 0.6667, 0.4936], ["C", 0.3333, 0.0, 0.4936], ["C", 0.1667, 0.1667, 0.4936], ["C", 0.3333, 0.5, 0.4936], ["C", 0.5, 0.8333, 0.4936], ["C", 0.5, 0.3333, 0.4936], ["C", 0.6667, 0.6667, 0.4936], ["C", 0.8333, 0.0, 0.4936], ["C", 0.6667, 0.1667, 0.4936], ["C", 0.8333, 0.5, 0.4936], ["C", 0.0, 0.8333, 0.4936], ["C", 0.0, 0.3333, 0.4936], ["Si", 0.1667, 0.6667, 0.4507], ["Si", 0.3333, 0.0, 0.4507], ["Si", 0.1667, 0.1667, 0.4507], ["Si", 0.3333, 0.5, 0.4507], ["Si", 0.5, 0.8333, 0.4507], ["Si", 0.5, 0.3333, 0.4507], ["Si", 0.6667, 0.6667, 0.4507], ["Si", 0.8333, 0.0, 0.4507], ["Si", 0.6667, 0.1667, 0.4507], ["Si", 0.8333, 0.5, 0.4507], ["Si", 0.0, 0.8333, 0.4507], ["Si", 0.0, 0.3333, 0.4507], ["C", 1.0, 0.5, 0.4366], ["C", 0.1667, 0.8333, 0.4366], ["C", 0.0, 0.0, 0.4366], ["C", 0.1667, 0.3333, 0.4366], ["C", 0.3333, 0.6667, 0.4366], ["C", 0.3333, 0.1667, 0.4366], ["C", 0.5, 0.5, 0.4366], ["C", 0.6667, 0.8333, 0.4366], ["C", 0.5, 1.0, 0.4366], ["C", 0.6667, 0.3333, 0.4366], ["C", 0.8333, 0.6667, 0.4366], ["C", 0.8333, 0.1667, 0.4366], ["Si", 1.0, 0.5, 0.3936], ["Si", 0.1667, 0.8333, 0.3936], ["Si", 0.0, 0.0, 0.3936], ["Si", 0.1667, 0.3333, 0.3936], ["Si", 0.3333, 0.6667, 0.3936], ["Si", 0.3333, 0.1667, 0.3936], ["Si", 0.5, 0.5, 0.3936], ["Si", 0.6667, 0.8333, 0.3936], ["Si", 0.5, 1.0, 0.3936], ["Si", 0.6667, 0.3333, 0.3936], ["Si", 0.8333, 0.6667, 0.3936], ["Si", 0.8333, 0.1667, 0.3936], ["C", 0.1667, 0.6667, 0.3793], ["C", 0.3333, 0.0, 0.3793], ["C", 0.1667, 0.1667, 0.3793], ["C", 0.3333, 0.5, 0.3793], ["C", 0.5, 0.8333, 0.3793], ["C", 0.5, 0.3333, 0.3793], ["C", 0.6667, 0.6667, 0.3793], ["C", 0.8333, 0.0, 0.3793], ["C", 0.6667, 0.1667, 0.3793], ["C", 0.8333, 0.5, 0.3793], ["C", 0.0, 0.8333, 0.3793], ["C", 0.0, 0.3333, 0.3793], ["H", 0.1667, 0.6667, 0.355], ["H", 0.3333, 0.0, 0.355], ["H", 0.1667, 0.1667, 0.355], ["H", 0.3333, 0.5, 0.355], ["H", 0.5, 0.8333, 0.355], ["H", 0.5, 0.3333, 0.355], ["H", 0.6667, 0.6667, 0.355], ["H", 0.8333, 0.0, 0.355], ["H", 0.6667, 0.1667, 0.355], ["H", 0.8333, 0.5, 0.355], ["H", 0.0, 0.8333, 0.355], ["H", 0.0, 0.3333, 0.355], ["Si", 0.9988, 0.5053, 0.0004], ["Si", 0.166, 0.8354, 0.0012], ["Si", 0.003, 0.0084, 0.9986], ["Si", 0.1606, 0.335, 0.9991], ["Si", 0.3325, 0.669, 0.9978], ["Si", 0.3368, 0.1673, 0.0007], ["Si", 0.4958, 0.4951, 0.9974], ["Si", 0.666, 0.8335, 0.0009], ["Si", 0.5027, 0.9994, 0.0004], ["Si", 0.6715, 0.335, 0.001], ["Si", 0.8337, 0.6712, 0.0015], ["Si", 0.8315, 0.1662, 0.0002], ["C", 0.1678, 0.6686, 0.014], ["C", 0.3346, 0.9991, 0.0146], ["C", 0.1688, 0.1716, 0.0139], ["C", 0.3318, 0.501, 0.012], ["C", 0.498, 0.8309, 0.0145], ["C", 0.5031, 0.3356, 0.0138], ["C", 0.6623, 0.6637, 0.0132], ["C", 0.8345, 0.0013, 0.0144], ["C", 0.6669, 0.1669, 0.0149], ["C", 0.8339, 0.5042, 0.0152], ["C", 0.0006, 0.8395, 0.0144], ["C", 0.9961, 0.3358, 0.0141], ["Si", 0.1674, 0.667, 0.057], ["Si", 0.3336, 0.9997, 0.0572], ["Si", 0.1667, 0.1675, 0.0568], ["Si", 0.3333, 0.5003, 0.0561], ["Si", 0.499, 0.8324, 0.0571], ["Si", 0.5007, 0.3342, 0.0569], ["Si", 0.6652, 0.6655, 0.0568], ["Si", 0.834, 0.0003, 0.0571], ["Si", 0.6667, 0.1665, 0.0574], ["Si", 0.8335, 0.5006, 0.0576], ["Si", 0.0002, 0.8351, 0.0572], ["Si", 0.9992, 0.3337, 0.057], ["C", 0.1667, 0.5, 0.0713], ["C", 0.3333, 0.8333, 0.0713], ["C", 0.1667, 1.0, 0.0713], ["C", 0.3333, 0.3333, 0.0713], ["C", 0.5, 0.6667, 0.0713], ["C", 0.5, 0.1667, 0.0713], ["C", 0.6667, 0.5, 0.0713], ["C", 0.8333, 0.8333, 0.0713], ["C", 0.6667, 1.0, 0.0713], ["C", 0.8333, 0.3333, 0.0713], ["C", 0.0, 0.6667, 0.0713], ["C", 0.0, 0.1667, 0.0713], ["Si", 0.1667, 0.5, 0.1143], ["Si", 0.3333, 0.8333, 0.1143], ["Si", 0.1667, 1.0, 0.1143], ["Si", 0.3333, 0.3333, 0.1143], ["Si", 0.5, 0.6667, 0.1143], ["Si", 0.5, 0.1667, 0.1143], ["Si", 0.6667, 0.5, 0.1143], ["Si", 0.8333, 0.8333, 0.1143], ["Si", 0.6667, 1.0, 0.1143], ["Si", 0.8333, 0.3333, 0.1143], ["Si", 0.0, 0.6667, 0.1143], ["Si", 0.0, 0.1667, 0.1143], ["C", 0.1667, 0.6667, 0.1287], ["C", 0.3333, 0.0, 0.1287], ["C", 0.1667, 0.1667, 0.1287], ["C", 0.3333, 0.5, 0.1287], ["C", 0.5, 0.8333, 0.1287], ["C", 0.5, 0.3333, 0.1287], ["C", 0.6667, 0.6667, 0.1287], ["C", 0.8333, 0.0, 0.1287], ["C", 0.6667, 0.1667, 0.1287], ["C", 0.8333, 0.5, 0.1287], ["C", 0.0, 0.8333, 0.1287], ["C", 0.0, 0.3333, 0.1287], ["Si", 0.1667, 0.6667, 0.1715], ["Si", 0.3333, 0.0, 0.1715], ["Si", 0.1667, 0.1667, 0.1715], ["Si", 0.3333, 0.5, 0.1715], ["Si", 0.5, 0.8333, 0.1715], ["Si", 0.5, 0.3333, 0.1715], ["Si", 0.6667, 0.6667, 0.1715], ["Si", 0.8333, 0.0, 0.1715], ["Si", 0.6667, 0.1667, 0.1715], ["Si", 0.8333, 0.5, 0.1715], ["Si", 0.0, 0.8333, 0.1715], ["Si", 0.0, 0.3333, 0.1715], ["C", 1.0, 0.5, 0.1857], ["C", 0.1667, 0.8333, 0.1857], ["C", 0.0, 0.0, 0.1857], ["C", 0.1667, 0.3333, 0.1857], ["C", 0.3333, 0.6667, 0.1857], ["C", 0.3333, 0.1667, 0.1857], ["C", 0.5, 0.5, 0.1857], ["C", 0.6667, 0.8333, 0.1857], ["C", 0.5, 1.0, 0.1857], ["C", 0.6667, 0.3333, 0.1857], ["C", 0.8333, 0.6667, 0.1857], ["C", 0.8333, 0.1667, 0.1857], ["Si", 1.0, 0.5, 0.2287], ["Si", 0.1667, 0.8333, 0.2287], ["Si", 0.0, 0.0, 0.2287], ["Si", 0.1667, 0.3333, 0.2287], ["Si", 0.3333, 0.6667, 0.2287], ["Si", 0.3333, 0.1667, 0.2287], ["Si", 0.5, 0.5, 0.2287], ["Si", 0.6667, 0.8333, 0.2287], ["Si", 0.5, 1.0, 0.2287], ["Si", 0.6667, 0.3333, 0.2287], ["Si", 0.8333, 0.6667, 0.2287], ["Si", 0.8333, 0.1667, 0.2287], ["C", 0.1667, 0.6667, 0.243], ["C", 0.3333, 0.0, 0.243], ["C", 0.1667, 0.1667, 0.243], ["C", 0.3333, 0.5, 0.243], ["C", 0.5, 0.8333, 0.243], ["C", 0.5, 0.3333, 0.243], ["C", 0.6667, 0.6667, 0.243], ["C", 0.8333, 0.0, 0.243], ["C", 0.6667, 0.1667, 0.243], ["C", 0.8333, 0.5, 0.243], ["C", 0.0, 0.8333, 0.243], ["C", 0.0, 0.3333, 0.243], ["H", 0.1667, 0.6667, 0.2673], ["H", 0.3333, 0.0, 0.2673], ["H", 0.1667, 0.1667, 0.2673], ["H", 0.3333, 0.5, 0.2673], ["H", 0.5, 0.8333, 0.2673], ["H", 0.5, 0.3333, 0.2673], ["H", 0.6667, 0.6667, 0.2673], ["H", 0.8333, 0.0, 0.2673], ["H", 0.6667, 0.1667, 0.2673], ["H", 0.8333, 0.5, 0.2673], ["H", 0.0, 0.8333, 0.2673], ["H", 0.0, 0.3333, 0.2673], ["O", 0.1694, 0.0312, 0.7064], ["O", 0.3265, 0.6714, 0.9599], ["O", 0.6845, 0.4186, 0.7157], ["Ta", 0.1255, 0.1799, 0.6913], ["O", 0.6416, 0.7438, 0.7931], ["O", 0.826, 0.665, 0.6598], ["O", 0.2984, 0.8735, 0.7232], ["O", 0.352, 0.1631, 0.9648], ["O", 0.5901, 0.0093, 0.7228], ["O", 0.4649, 0.1025, 0.841], ["O", 0.8269, 0.5338, 0.9116], ["Ta", 0.9265, 0.2504, 0.7922], ["O", 0.4144, 0.8179, 0.779], ["O", 0.8516, 0.3384, 0.7663], ["Ta", 0.3479, 0.7184, 0.8252], ["O", 0.21, 0.5722, 0.7964], ["In", 0.7772, 0.4473, 0.7973], ["Ta", 0.6576, 0.9723, 0.9357], ["O", 0.3384, 0.1727, 0.6592], ["O", 0.5333, 0.2879, 0.9208], ["O", 0.8108, 0.2539, 0.7072], ["O", 0.0018, 0.6915, 0.7856], ["Ta", 0.7485, 0.5991, 0.8686], ["O", 0.5421, 0.8521, 0.8324], ["Ta", 0.1721, 0.5172, 0.6929], ["Ta", 0.7594, 0.0759, 0.6937], ["O", 0.9035, 0.7265, 0.7164], ["O", 0.3802, 0.26, 0.8772], ["O", 0.6827, 0.4929, 0.8346], ["Ta", 0.3255, 0.6686, 0.9158], ["O", 0.9977, 0.5317, 0.9634], ["O", 0.9155, 0.3168, 0.9158], ["Ta", 0.7418, 0.898, 0.8247], ["O", 0.8287, 0.1533, 0.9628], ["O", 0.2966, 0.7211, 0.8712], ["Ta", 0.073, 0.858, 0.8106], ["O", 0.3206, 0.4984, 0.9092], ["O", 0.4106, 0.4726, 0.7732], ["Ta", 0.2525, 0.4166, 0.8011], ["O", 0.3617, 0.5525, 0.8353], ["In", 0.1651, 0.1805, 0.8568], ["O", 0.3225, 0.9813, 0.8979], ["Ta", 0.9823, 0.6711, 0.9376], ["O", 0.0417, 0.8379, 0.9103], ["O", 0.725, 0.5634, 0.7682], ["O", 0.5177, 0.8156, 0.9117], ["Ta", 0.4887, 0.1617, 0.8803], ["O", 0.1391, 0.9678, 0.8526], ["O", 0.3204, 0.3111, 0.7063], ["O", 0.3062, 0.6383, 0.6606], ["O", 0.9271, 0.9038, 0.8114], ["O", 0.8309, 0.1612, 0.656], ["In", 0.2009, 0.0184, 0.9359], ["O", 0.7033, 0.3379, 0.9645], ["O", 0.7013, 0.3113, 0.8772], ["Ta", 0.4497, 0.8176, 0.7388], ["O", 0.7989, 0.0541, 0.7918], ["O", 0.4989, 0.4892, 0.6583], ["O", 0.912, 0.0559, 0.7084], ["O", 0.0251, 0.0389, 0.6582], ["Ta", 0.4252, 0.3873, 0.9196], ["In", 0.8913, 0.2632, 0.8646], ["Ta", 0.1613, 0.8081, 0.8745], ["O", 0.1294, 0.3328, 0.9627], ["O", 0.009, 0.4945, 0.6602], ["O", 0.2136, 0.2144, 0.922], ["O", 0.9644, 0.6797, 0.8602], ["O", 0.2083, 0.9853, 0.7834], ["O", 0.806, 0.0499, 0.852], ["O", 0.6236, 0.1129, 0.9118], ["In", 0.3949, 0.1588, 0.8019], ["O", 0.8483, 0.6812, 0.9644], ["In", 0.6535, 0.2352, 0.7385], ["O", 0.3239, 0.6311, 0.7216], ["In", 0.7503, 0.7567, 0.6947], ["O", 0.0558, 0.2391, 0.887], ["O", 0.4796, 0.4735, 0.9597], ["Ta", 0.511, 0.3762, 0.6917], ["O", 0.6663, 0.8406, 0.9642], ["O", 0.0184, 0.0333, 0.9612], ["O", 0.1523, 0.8313, 0.9638], ["O", 0.6842, 0.862, 0.6635], ["In", 0.0773, 0.7593, 0.7407], ["Ta", 0.3202, 0.0055, 0.689], ["O", 0.8388, 0.0246, 0.9174], ["O", 0.2911, 0.2623, 0.8175], ["Ta", 0.7421, 0.3228, 0.9232], ["O", 0.6557, 0.3533, 0.6601], ["O", 0.1688, 0.3337, 0.6584], ["O", 0.5818, 0.5302, 0.8959], ["O", 0.7474, 0.7636, 0.8568], ["O", 0.8669, 0.3463, 0.8239], ["O", 0.2165, 0.8055, 0.8306], ["O", 0.5705, 0.5631, 0.7139], ["O", 0.5248, 0.9945, 0.9641], ["O", 0.1017, 0.3026, 0.7717], ["O", 0.0966, 0.3343, 0.71], ["Ta", 0.0147, 0.195, 0.9307], ["Ta", 0.5943, 0.6177, 0.7599], ["O", 0.6185, 0.7935, 0.7354], ["O", 0.0691, 0.2897, 0.8282], ["O", 0.4665, 0.1764, 0.7091], ["O", 0.187, 0.8584, 0.6598], ["O", 0.4841, 0.0087, 0.662], ["In", 0.8658, 0.5268, 0.6895], ["O", 0.0599, 0.5829, 0.7144], ["O", 0.1414, 0.6716, 0.9124], ["O", 0.58, 0.257, 0.7799]]}, "structure_after_r2scan": {"lattice_angstrom": [[9.228, 5.328, 0.0], [-9.228, 5.328, 0.0], [0.0, 0.0, 44.039]], "sites_fractional": [["Si", 0.0005, 0.4969, 0.6212], ["Si", 0.1724, 0.8386, 0.6238], ["Si", 0.0025, 0.0055, 0.6223], ["Si", 0.1694, 0.3344, 0.6203], ["Si", 0.327, 0.66, 0.6244], ["Si", 0.3342, 0.1702, 0.6217], ["Si", 0.501, 0.4992, 0.6213], ["Si", 0.6642, 0.8328, 0.6228], ["Si", 0.4994, 0.0023, 0.6233], ["Si", 0.6639, 0.3349, 0.6218], ["Si", 0.833, 0.6686, 0.6214], ["Si", 0.831, 0.1643, 0.621], ["C", 0.166, 0.6679, 0.609], ["C", 0.335, 0.0034, 0.6083], ["C", 0.1683, 0.1682, 0.6071], ["C", 0.3351, 0.5017, 0.6077], ["C", 0.4955, 0.8315, 0.6098], ["C", 0.4992, 0.3334, 0.6068], ["C", 0.6664, 0.6681, 0.6078], ["C", 0.8325, 0.9982, 0.6078], ["C", 0.6655, 0.1678, 0.6081], ["C", 0.8345, 0.5007, 0.6083], ["C", 0.003, 0.8365, 0.6094], ["C", 0.0001, 0.3315, 0.6075], ["Si", 0.1669, 0.6674, 0.5656], ["Si", 0.3338, 0.0007, 0.5654], ["Si", 0.167, 0.1668, 0.5647], ["Si", 0.334, 0.5008, 0.565], ["Si", 0.4985, 0.8324, 0.566], ["Si", 0.4995, 0.3328, 0.5647], ["Si", 0.6664, 0.6671, 0.5651], ["Si", 0.8332, 0.9991, 0.5652], ["Si", 0.6659, 0.1666, 0.5653], ["Si", 0.8335, 0.4999, 0.5652], ["Si", 0.001, 0.8341, 0.5657], ["Si", 0.9998, 0.3327, 0.5648], ["C", 0.1667, 0.5, 0.5509], ["C", 0.3333, 0.8333, 0.5509], ["C", 0.1667, 1.0, 0.5509], ["C", 0.3333, 0.3333, 0.5509], ["C", 0.5, 0.6667, 0.5509], ["C", 0.5, 0.1667, 0.5509], ["C", 0.6667, 0.5, 0.5509], ["C", 0.8333, 0.8333, 0.5509], ["C", 0.6667, 1.0, 0.5509], ["C", 0.8333, 0.3333, 0.5509], ["C", 0.0, 0.6667, 0.5509], ["C", 0.0, 0.1667, 0.5509], ["Si", 0.1667, 0.5, 0.5079], ["Si", 0.3333, 0.8333, 0.5079], ["Si", 0.1667, 1.0, 0.5079], ["Si", 0.3333, 0.3333, 0.5079], ["Si", 0.5, 0.6667, 0.5079], ["Si", 0.5, 0.1667, 0.5079], ["Si", 0.6667, 0.5, 0.5079], ["Si", 0.8333, 0.8333, 0.5079], ["Si", 0.6667, 1.0, 0.5079], ["Si", 0.8333, 0.3333, 0.5079], ["Si", 0.0, 0.6667, 0.5079], ["Si", 0.0, 0.1667, 0.5079], ["C", 0.1667, 0.6667, 0.4936], ["C", 0.3333, 0.0, 0.4936], ["C", 0.1667, 0.1667, 0.4936], ["C", 0.3333, 0.5, 0.4936], ["C", 0.5, 0.8333, 0.4936], ["C", 0.5, 0.3333, 0.4936], ["C", 0.6667, 0.6667, 0.4936], ["C", 0.8333, 0.0, 0.4936], ["C", 0.6667, 0.1667, 0.4936], ["C", 0.8333, 0.5, 0.4936], ["C", 0.0, 0.8333, 0.4936], ["C", 0.0, 0.3333, 0.4936], ["Si", 0.1667, 0.6667, 0.4507], ["Si", 0.3333, 0.0, 0.4507], ["Si", 0.1667, 0.1667, 0.4507], ["Si", 0.3333, 0.5, 0.4507], ["Si", 0.5, 0.8333, 0.4507], ["Si", 0.5, 0.3333, 0.4507], ["Si", 0.6667, 0.6667, 0.4507], ["Si", 0.8333, 0.0, 0.4507], ["Si", 0.6667, 0.1667, 0.4507], ["Si", 0.8333, 0.5, 0.4507], ["Si", 0.0, 0.8333, 0.4507], ["Si", 0.0, 0.3333, 0.4507], ["C", 1.0, 0.5, 0.4366], ["C", 0.1667, 0.8333, 0.4366], ["C", 0.0, 0.0, 0.4366], ["C", 0.1667, 0.3333, 0.4366], ["C", 0.3333, 0.6667, 0.4366], ["C", 0.3333, 0.1667, 0.4366], ["C", 0.5, 0.5, 0.4366], ["C", 0.6667, 0.8333, 0.4366], ["C", 0.5, 1.0, 0.4366], ["C", 0.6667, 0.3333, 0.4366], ["C", 0.8333, 0.6667, 0.4366], ["C", 0.8333, 0.1667, 0.4366], ["Si", 1.0, 0.5, 0.3936], ["Si", 0.1667, 0.8333, 0.3936], ["Si", 0.0, 0.0, 0.3936], ["Si", 0.1667, 0.3333, 0.3936], ["Si", 0.3333, 0.6667, 0.3936], ["Si", 0.3333, 0.1667, 0.3936], ["Si", 0.5, 0.5, 0.3936], ["Si", 0.6667, 0.8333, 0.3936], ["Si", 0.5, 1.0, 0.3936], ["Si", 0.6667, 0.3333, 0.3936], ["Si", 0.8333, 0.6667, 0.3936], ["Si", 0.8333, 0.1667, 0.3936], ["C", 0.1667, 0.6667, 0.3793], ["C", 0.3333, 0.0, 0.3793], ["C", 0.1667, 0.1667, 0.3793], ["C", 0.3333, 0.5, 0.3793], ["C", 0.5, 0.8333, 0.3793], ["C", 0.5, 0.3333, 0.3793], ["C", 0.6667, 0.6667, 0.3793], ["C", 0.8333, 0.0, 0.3793], ["C", 0.6667, 0.1667, 0.3793], ["C", 0.8333, 0.5, 0.3793], ["C", 0.0, 0.8333, 0.3793], ["C", 0.0, 0.3333, 0.3793], ["H", 0.1667, 0.6667, 0.355], ["H", 0.3333, 0.0, 0.355], ["H", 0.1667, 0.1667, 0.355], ["H", 0.3333, 0.5, 0.355], ["H", 0.5, 0.8333, 0.355], ["H", 0.5, 0.3333, 0.355], ["H", 0.6667, 0.6667, 0.355], ["H", 0.8333, 0.0, 0.355], ["H", 0.6667, 0.1667, 0.355], ["H", 0.8333, 0.5, 0.355], ["H", 0.0, 0.8333, 0.355], ["H", 0.0, 0.3333, 0.355], ["Si", 0.9985, 0.502, 0.0009], ["Si", 0.1656, 0.8322, 0.0016], ["Si", 0.0025, 0.0046, 0.999], ["Si", 0.1605, 0.3313, 0.9991], ["Si", 0.3321, 0.6656, 0.9982], ["Si", 0.3366, 0.167, 0.0005], ["Si", 0.4964, 0.4934, 0.9981], ["Si", 0.6657, 0.8303, 0.0015], ["Si", 0.5025, 0.9967, 0.0004], ["Si", 0.6712, 0.3326, 0.0015], ["Si", 0.833, 0.668, 0.0019], ["Si", 0.8305, 0.1629, 0.0003], ["C", 0.1678, 0.6661, 0.0142], ["C", 0.3345, 0.9981, 0.014], ["C", 0.1684, 0.1689, 0.014], ["C", 0.3313, 0.498, 0.0121], ["C", 0.4977, 0.8287, 0.0146], ["C", 0.503, 0.3335, 0.014], ["C", 0.6626, 0.6616, 0.0136], ["C", 0.8342, 0.9987, 0.0144], ["C", 0.6662, 0.1643, 0.015], ["C", 0.8337, 0.5017, 0.0155], ["C", 0.0002, 0.8365, 0.0145], ["C", 0.9962, 0.3329, 0.0139], ["Si", 0.1674, 0.6665, 0.0572], ["Si", 0.3337, 0.9996, 0.0571], ["Si", 0.1667, 0.1671, 0.0569], ["Si", 0.333, 0.4996, 0.0562], ["Si", 0.4989, 0.832, 0.0572], ["Si", 0.5006, 0.3337, 0.057], ["Si", 0.6652, 0.665, 0.057], ["Si", 0.8339, 1.0, 0.0572], ["Si", 0.6665, 0.166, 0.0574], ["Si", 0.8334, 0.5002, 0.0577], ["Si", 0.0001, 0.8346, 0.0573], ["Si", 0.999, 0.3331, 0.057], ["C", 0.1667, 0.5, 0.0713], ["C", 0.3333, 0.8333, 0.0713], ["C", 0.1667, 1.0, 0.0713], ["C", 0.3333, 0.3333, 0.0713], ["C", 0.5, 0.6667, 0.0713], ["C", 0.5, 0.1667, 0.0713], ["C", 0.6667, 0.5, 0.0713], ["C", 0.8333, 0.8333, 0.0713], ["C", 0.6667, 1.0, 0.0713], ["C", 0.8333, 0.3333, 0.0713], ["C", 0.0, 0.6667, 0.0713], ["C", 0.0, 0.1667, 0.0713], ["Si", 0.1667, 0.5, 0.1143], ["Si", 0.3333, 0.8333, 0.1143], ["Si", 0.1667, 1.0, 0.1143], ["Si", 0.3333, 0.3333, 0.1143], ["Si", 0.5, 0.6667, 0.1143], ["Si", 0.5, 0.1667, 0.1143], ["Si", 0.6667, 0.5, 0.1143], ["Si", 0.8333, 0.8333, 0.1143], ["Si", 0.6667, 1.0, 0.1143], ["Si", 0.8333, 0.3333, 0.1143], ["Si", 0.0, 0.6667, 0.1143], ["Si", 0.0, 0.1667, 0.1143], ["C", 0.1667, 0.6667, 0.1287], ["C", 0.3333, 0.0, 0.1287], ["C", 0.1667, 0.1667, 0.1287], ["C", 0.3333, 0.5, 0.1287], ["C", 0.5, 0.8333, 0.1287], ["C", 0.5, 0.3333, 0.1287], ["C", 0.6667, 0.6667, 0.1287], ["C", 0.8333, 0.0, 0.1287], ["C", 0.6667, 0.1667, 0.1287], ["C", 0.8333, 0.5, 0.1287], ["C", 0.0, 0.8333, 0.1287], ["C", 0.0, 0.3333, 0.1287], ["Si", 0.1667, 0.6667, 0.1715], ["Si", 0.3333, 0.0, 0.1715], ["Si", 0.1667, 0.1667, 0.1715], ["Si", 0.3333, 0.5, 0.1715], ["Si", 0.5, 0.8333, 0.1715], ["Si", 0.5, 0.3333, 0.1715], ["Si", 0.6667, 0.6667, 0.1715], ["Si", 0.8333, 0.0, 0.1715], ["Si", 0.6667, 0.1667, 0.1715], ["Si", 0.8333, 0.5, 0.1715], ["Si", 0.0, 0.8333, 0.1715], ["Si", 0.0, 0.3333, 0.1715], ["C", 1.0, 0.5, 0.1857], ["C", 0.1667, 0.8333, 0.1857], ["C", 0.0, 0.0, 0.1857], ["C", 0.1667, 0.3333, 0.1857], ["C", 0.3333, 0.6667, 0.1857], ["C", 0.3333, 0.1667, 0.1857], ["C", 0.5, 0.5, 0.1857], ["C", 0.6667, 0.8333, 0.1857], ["C", 0.5, 1.0, 0.1857], ["C", 0.6667, 0.3333, 0.1857], ["C", 0.8333, 0.6667, 0.1857], ["C", 0.8333, 0.1667, 0.1857], ["Si", 1.0, 0.5, 0.2287], ["Si", 0.1667, 0.8333, 0.2287], ["Si", 0.0, 0.0, 0.2287], ["Si", 0.1667, 0.3333, 0.2287], ["Si", 0.3333, 0.6667, 0.2287], ["Si", 0.3333, 0.1667, 0.2287], ["Si", 0.5, 0.5, 0.2287], ["Si", 0.6667, 0.8333, 0.2287], ["Si", 0.5, 1.0, 0.2287], ["Si", 0.6667, 0.3333, 0.2287], ["Si", 0.8333, 0.6667, 0.2287], ["Si", 0.8333, 0.1667, 0.2287], ["C", 0.1667, 0.6667, 0.243], ["C", 0.3333, 0.0, 0.243], ["C", 0.1667, 0.1667, 0.243], ["C", 0.3333, 0.5, 0.243], ["C", 0.5, 0.8333, 0.243], ["C", 0.5, 0.3333, 0.243], ["C", 0.6667, 0.6667, 0.243], ["C", 0.8333, 0.0, 0.243], ["C", 0.6667, 0.1667, 0.243], ["C", 0.8333, 0.5, 0.243], ["C", 0.0, 0.8333, 0.243], ["C", 0.0, 0.3333, 0.243], ["H", 0.1667, 0.6667, 0.2673], ["H", 0.3333, 0.0, 0.2673], ["H", 0.1667, 0.1667, 0.2673], ["H", 0.3333, 0.5, 0.2673], ["H", 0.5, 0.8333, 0.2673], ["H", 0.5, 0.3333, 0.2673], ["H", 0.6667, 0.6667, 0.2673], ["H", 0.8333, 0.0, 0.2673], ["H", 0.6667, 0.1667, 0.2673], ["H", 0.8333, 0.5, 0.2673], ["H", 0.0, 0.8333, 0.2673], ["H", 0.0, 0.3333, 0.2673], ["O", 0.1826, 0.0271, 0.707], ["O", 0.3255, 0.6633, 0.9602], ["O", 0.6923, 0.4103, 0.7125], ["Ta", 0.159, 0.1768, 0.6885], ["O", 0.6713, 0.7273, 0.7932], ["O", 0.8278, 0.6668, 0.6584], ["O", 0.2461, 0.8283, 0.7265], ["O", 0.3485, 0.169, 0.9641], ["O", 0.4953, 0.9294, 0.7123], ["O", 0.467, 0.0803, 0.8434], ["O", 0.8279, 0.524, 0.9123], ["Ta", 0.9312, 0.2431, 0.7924], ["O", 0.3638, 0.7839, 0.7809], ["O", 0.8629, 0.344, 0.7681], ["Ta", 0.3307, 0.6932, 0.8241], ["O", 0.1857, 0.5339, 0.7983], ["In", 0.7794, 0.4387, 0.8014], ["Ta", 0.6538, 0.9602, 0.9363], ["O", 0.333, 0.1802, 0.6597], ["O", 0.5365, 0.2779, 0.9219], ["O", 0.7584, 0.1828, 0.7138], ["O", 0.9771, 0.6689, 0.7906], ["Ta", 0.7457, 0.5937, 0.8702], ["O", 0.5297, 0.8227, 0.8276], ["Ta", 0.1532, 0.4784, 0.6906], ["Ta", 0.6927, 0.0268, 0.6892], ["O", 0.9085, 0.7134, 0.7152], ["O", 0.3858, 0.248, 0.8781], ["O", 0.6786, 0.4847, 0.8367], ["Ta", 0.3228, 0.6546, 0.9162], ["O", 0.9983, 0.5248, 0.9637], ["O", 0.9201, 0.3098, 0.9166], ["Ta", 0.7357, 0.8877, 0.8247], ["O", 0.8249, 0.1467, 0.9628], ["O", 0.2925, 0.7035, 0.8716], ["Ta", 0.0636, 0.8456, 0.8139], ["O", 0.3192, 0.4845, 0.91], ["O", 0.4115, 0.4591, 0.7737], ["Ta", 0.2515, 0.3916, 0.8019], ["O", 0.3563, 0.5323, 0.8347], ["In", 0.1709, 0.1703, 0.8593], ["O", 0.3237, 0.9664, 0.8999], ["Ta", 0.981, 0.6639, 0.9386], ["O", 0.0404, 0.8281, 0.911], ["O", 0.708, 0.5154, 0.7662], ["O", 0.5146, 0.8052, 0.9119], ["Ta", 0.4925, 0.149, 0.8818], ["O", 0.1477, 0.9588, 0.8543], ["O", 0.3375, 0.3189, 0.7073], ["O", 0.2926, 0.6242, 0.6612], ["O", 0.9334, 0.9112, 0.8162], ["O", 0.8177, 0.1487, 0.6576], ["In", 0.2012, 0.0098, 0.9364], ["O", 0.7046, 0.3353, 0.9651], ["O", 0.7033, 0.3014, 0.8781], ["Ta", 0.4, 0.7666, 0.7401], ["O", 0.7971, 0.0467, 0.7928], ["O", 0.5058, 0.4894, 0.6581], ["O", 0.8004, 0.9582, 0.7085], ["O", 0.0223, 0.0331, 0.6592], ["Ta", 0.4255, 0.3741, 0.9217], ["In", 0.8818, 0.2435, 0.8654], ["Ta", 0.1635, 0.7964, 0.876], ["O", 0.1318, 0.3224, 0.9623], ["O", 0.0019, 0.4808, 0.6589], ["O", 0.2087, 0.199, 0.9198], ["O", 0.9613, 0.6758, 0.8613], ["O", 0.1989, 0.9674, 0.7868], ["O", 0.7786, 0.0296, 0.8535], ["O", 0.6287, 0.106, 0.9124], ["In", 0.3913, 0.1301, 0.8044], ["O", 0.8465, 0.6752, 0.9646], ["In", 0.6594, 0.2509, 0.7423], ["O", 0.2913, 0.5808, 0.7219], ["In", 0.7614, 0.7607, 0.6935], ["O", 0.0464, 0.2207, 0.8868], ["O", 0.483, 0.4713, 0.9604], ["Ta", 0.5213, 0.3738, 0.6902], ["O", 0.6647, 0.8315, 0.9647], ["O", 0.0171, 0.0253, 0.9613], ["O", 0.1522, 0.8253, 0.9641], ["O", 0.6612, 0.8368, 0.66], ["In", 0.0372, 0.6908, 0.7449], ["Ta", 0.3285, 0.9777, 0.6943], ["O", 0.8354, 0.0127, 0.918], ["O", 0.2939, 0.244, 0.8189], ["Ta", 0.7466, 0.316, 0.9244], ["O", 0.6566, 0.3483, 0.6586], ["O", 0.1764, 0.3372, 0.6577], ["O", 0.5801, 0.5177, 0.898], ["O", 0.7374, 0.7524, 0.8578], ["O", 0.8743, 0.3376, 0.8254], ["O", 0.2057, 0.7852, 0.832], ["O", 0.5877, 0.5681, 0.7141], ["O", 0.5225, 0.9884, 0.9639], ["O", 0.1019, 0.2818, 0.7715], ["O", 0.077, 0.2831, 0.7071], ["Ta", 0.0115, 0.1837, 0.9309], ["Ta", 0.5953, 0.5989, 0.7604], ["O", 0.5682, 0.7615, 0.7436], ["O", 0.0658, 0.2653, 0.8281], ["O", 0.469, 0.1668, 0.7089], ["O", 0.2017, 0.8583, 0.661], ["O", 0.5002, 0.0087, 0.6609], ["In", 0.8697, 0.5307, 0.6861], ["O", 0.0325, 0.5306, 0.7142], ["O", 0.139, 0.6597, 0.9131], ["O", 0.5826, 0.2325, 0.7847]]}, "definitions": "The barrier for holes is the channel's valence edge less the insulator's, and that for electrons is the insulator's conduction edge less the channel's. By our own rule, the glass's valence edge passes over one filled level for every 20 anions, which in oxides usually puts it 0.2 to 0.7 eV under the highest, and with nitrogen can put it further. Its conduction edge passes over up to as many empty levels that are spread over fewer than ten atoms.", "run_times": ["r²SCAN and HSE06 on the channel's crystal (8 atoms): 8 s on 16 vCPUs (Intel Xeon).", "melt, quench and vibrations of the glass with PET-MAD, 6 runs (96 atoms): 2,368 to 2,606 s each on 4 vCPUs (AMD EPYC).", "r²SCAN relaxation of the glass in the DFT code, 6 runs (96 atoms): 243 to 528 s each on 16 vCPUs (AMD EPYC).", "levels of the glass in the DFT code, once with HSE06 and twice with dielectric-dependent PBE0, 6 runs (96 atoms): 219 to 619 s each on 16 vCPUs (AMD EPYC, Intel Xeon).", "melt and quench of the insulator on the channel with PET-MAD, 10 runs (276 atoms): 1,402 to 4,971 s each on 16 vCPUs (AMD EPYC, Intel Xeon).", "r²SCAN relaxation of the stack in the DFT code, 10 runs (372 atoms): 168 to 1,017 s each on 16 vCPUs (AMD EPYC, Intel Xeon)."]}